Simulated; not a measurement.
{"formula": "TbMnO3", "space_group": "Pnma", "property": "the optical frequencies, with the atoms that move in each", "method": {"name": "lattice dynamics at Γ, starting from the crystal as relaxed in revPBE+D3", "program": "our DFT code", "run_in": "revPBE+D3", "as_run": ["Our DFT code calculated the vibrations at Γ by perturbation theory in revPBE+D3, for the relaxed crystal, in its magnetic order and averaged over that order's domains."], "in_general": "The harmonic frequencies at the zone centre of the primitive cell are calculated in the ground state's own method and magnetic order, for a metal or an insulator. They leave out the longitudinal shift, anharmonicity and the rest of the zone, so they can't show that a crystal is stable. Against 15 or more crystals' measurements, r²SCAN's and HSE06's highest frequency was typically 2 or 3% off, more if soft. Our DFT code gives the force constants, or VASP the forces on displaced atoms, from which our own scripts take them. The scripts impose the crystal's symmetry and the acoustic sum rule, and find the modes.", "caveats": ["Our PAW files hold the 4f electrons of Tb in the core, as those of a trivalent ion, so its 4f moments and levels are left out unless a method treats that shell by name."]}, "notes": ["Our DFT code calculated the vibrations at Γ by perturbation theory in revPBE+D3, for the relaxed crystal, in its magnetic order and averaged over that order's domains."], "values": {"lowest_optical_vibration_at_Γ_in_cm⁻¹": 78, "highest_vibration_at_Γ_without_the_longitudinal_shift_in_cm⁻¹": 625}, "structure": {"cell": {"a": 5.877, "b": 7.371, "c": 5.266}, "sites": [["Tb", "4c", 0.0861, 0.25, 0.48], ["Mn", "4a", 0, 0, 0], ["O", "4c", 0.467, 0.25, 0.6099], ["O", "8d", 0.1733, 0.5527, 0.7012]], "relaxed_in": "revPBE+D3", "starting_structure": "a measured one from the Crystallography Open Database"}, "notes_on_the_results": {"notes": ["Optical vibrations at Γ in cm⁻¹, each with the element that has the largest share of its kinetic energy: 78 (81% Tb), 91 (76% Tb), 109 (98% Tb), 109 (71% Tb), 110 (97% Tb), 134 (98% Tb), 135 (96% Tb), 156 (94% Tb), 161 (56% Mn), 162 (99% Tb), 163 (60% Mn), 177 (38% Mn), 177 (62% Mn), 187 (76% Mn), 195 (59% Mn), 208 (65% Mn), 245 (66% Mn), 246 (47% Mn), 260 (63% Mn), 274 (49% O), 275 (98% O), 277 (96% O), 296 (57% O), 302 (99% O), 308 (99% O), 309 (71% O), 313 (84% O), 313 (95% O), 320 (57% O), 321 (99% O), 324 (98% O), 342 (97% O), 343 (51% O), 365 (97% O), 369 (76% O), 376 (77% Mn), 379 (100% O), 386 (87% O), 437 (100% O), 447 (99% O), 451 (100% O), 456 (86% O), 462 (100% O), 487 (86% O), 491 (78% O), 495 (100% O), 506 (99% O), 508 (77% O), 508 (70% O), 510 (98% O), 538 (77% O), 546 (80% O), 554 (100% O), 557 (88% O), 567 (89% O), 582 (100% O), 625 (99% O). In a polar crystal these are the transverse frequencies.", "Each element's frequency in cm⁻¹, if one of its atoms moved in every primitive cell, all in step, with the other atoms held, as a root mean square over sites and directions: Tb 144, Mn 297 and O 419. The root mean square of all the frequencies at Γ, with the three acoustic ones as zero, is 356 cm⁻¹."]}, "run_times": {"this_calculation": ["Our DFT code, revPBE+D3 DFPT Γ-point phonons with their ground state (40 atoms, 96 k-points, spin-polarised): 5.3 h on 16 vCPUs (AMD EPYC)."]}}